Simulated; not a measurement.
{"material": "amorphous SiO₂/largely crystalline HfO₂ with an oxide layer of Th", "family": "dipole layers between amorphous silica and largely crystalline hafnia", "design": {"dopant": "Th", "codopant": null, "share": 50}, "added_cations_1e14_per_cm2": {"Th": 7.26}, "method": "Learned potentials made this structure. NEP89 quenched the two films, and PET-MAD relaxed them, and then, with every mass set to 25 u, melted the middle of the stack at 5000 K, held it at 3200 K for 4.5 ps, cooled it to 1400 K in 9 ps and then to 100 K, and relaxed it. r²SCAN at 500 eV (PAW, Γ point, dipole correction) then relaxed it for up to 12 steps, towards 0.12 eV/Å. Atoms tagged 0 stayed where the potentials put them, and those tagged 2 moved as one body. The undoped stacks' and crystalline oxides' values were calculated beforehand in the DFT code, with the same PAW files. A threshold shift is the vacuum step of a blank, which is the same stack with a layer of HfO₂, less this stack's.", "check_against_measurements": "This method missed its check: for six elements, differences between mean shifts were 0.32 V off, where 0.25 was allowed and predicting no change gives 0.44. That supports a large change's direction, and not its size. The other quantities are unchecked. No measured shift was compared for Th.", "limits": "There is no silicon channel, gate metal or fixed charge, and the layer was put at the interface by hand. The potentials have no explicit long-range electrostatics. PET-MAD's energies favour large dipoles more than r²SCAN's do, so it probably exaggerates differences between layers. The slab's free faces can set its gap. The melt's height is fixed by an assumed volume for each oxide, which the added thickness mostly repeats.", "note": "This is one small glass. Its step scatters from glass to glass by 0.6 to 1.2 V, depending on the layer, so only the mean of many is a prediction. A state's shares are as the DFT code divides it among the atoms, and another division would give other shares.", "zero_of_the_shifts": "The blank only adds HfO₂ to HfO₂, which should shift nothing, yet its vacuum step lies 0.26 ± 0.05 V from that of the stack with no layer, for an unknown cause. So the zero of these shifts is unsure by about that much, and those from the blank were mostly more negative than the measured ones.", "threshold_shift_of_all_cells_V": {"mean": -0.469, "standard_error": 0.066, "cells": 127, "mean_from_the_stack_with_no_layer": -0.197}, "r2SCAN": {"vacuum_step_hafnia_less_silica_eV": -0.34, "slab_gap_eV": 3.665, "highest_filled_state_shares": {"O": 0.96, "Si": 0.0, "Hf": 0.04, "Th": 0.0}, "lowest_empty_state_shares": {"O": 0.36, "Si": 0.0, "Hf": 0.34, "Th": 0.3}, "threshold_shift_V": -1.485, "largest_force_left_eV_per_angstrom": 0.465, "dopants": {"Th": {"effective_coordination_number": 5.91, "oxygen_bond_angstrom": 2.348, "share_of_its_oxygens_on_Si": 0.38, "share_of_its_oxygens_on_Hf": 0.65}}, "Si_O_Si_bridges": 41, "oxygens_on_one_Si": 14, "O_O_bonds": 0}, "structure_from_the_learned_potentials": {"cell_angstrom": [10.5, 10.5, 30.0], "elements": "O Si O O O O O O Si Si O O O Si O O O Si O O Si O O O Si Si O Si Si Si Si O O O O O O Si Si O Si O Si O O O O O Si Si O O O Si O O O Si O O Si O Si O O Si Si O O O O O Hf O O O Hf O O O O O O O O O Hf O Hf O O O O O O O Hf O O O O O Hf O Hf O O O Hf O Hf Hf Hf O O O Hf O Hf Hf O O O Hf Hf O Hf O Hf O O Hf O O O Hf O Hf Hf Hf O Hf O O O O Th Th Th O Th O Th O O Th O O Th O O O Th O O O O O", "tags": "110000110001111101010001101100011000100010010101110001001001010101101000212111222211222212122122111221111212222212121111211221222122111112122111111111111111111111111111", "positions_angstrom": [[0.386, 9.424, 14.155], [0.709, 1.259, 9.444], [7.84, 9.416, 5.844], [8.157, 5.403, 7.633], [1.144, 0.239, 6.091], [3.814, 4.537, 5.831], [7.53, 9.648, 10.448], [6.402, 1.174, 10.048], [5.002, 1.686, 6.366], [2.759, 5.348, 6.794], [5.724, 2.92, 5.62], [3.164, 9.766, 12.28], [4.879, 9.512, 10.268], [4.665, 9.26, 11.875], [8.698, 2.638, 11.829], [7.484, 7.185, 11.196], [7.448, 3.324, 9.142], [9.871, 3.566, 11.168], [1.737, 1.59, 8.213], [4.944, 7.685, 12.09], [8.158, 5.497, 6.006], [0.932, 2.723, 5.893], [3.029, 6.828, 6.212], [9.298, 4.71, 10.115], [8.405, 8.486, 11.199], [9.995, 9.21, 8.896], [9.778, 8.475, 10.342], [9.345, 9.092, 14.26], [6.322, 9.556, 6.41], [4.019, 7.942, 6.828], [8.679, 4.283, 8.684], [5.41, 5.936, 10.141], [8.91, 7.807, 15.191], [1.177, 5.092, 6.693], [6.14, 9.698, 8.028], [0.122, 8.522, 5.848], [8.468, 10.223, 15.091], [4.744, 5.787, 8.69], [5.435, 4.437, 6.075], [9.903, 0.354, 8.946], [5.99, 6.57, 11.513], [5.652, 0.36, 5.75], [0.051, 3.935, 6.471], [6.213, 5.491, 12.654], [9.838, 3.474, 7.865], [4.979, 3.434, 10.043], [8.956, 8.503, 7.884], [1.489, 0.338, 10.543], [2.563, 0.692, 11.693], [6.05, 2.561, 9.223], [4.578, 7.365, 8.265], [5.369, 8.294, 5.996], [9.338, 4.465, 5.517], [5.918, 1.03, 15.911], [8.583, 6.984, 5.606], [2.973, 9.179, 6.738], [0.28, 2.573, 10.246], [1.333, 9.26, 6.695], [5.412, 1.902, 7.912], [3.775, 1.549, 11.084], [9.041, 8.372, 6.262], [5.747, 10.132, 12.688], [1.845, 1.586, 6.593], [6.712, 1.787, 14.677], [5.596, 4.886, 7.637], [4.42, 2.981, 11.522], [6.203, 10.098, 9.583], [3.397, 1.702, 6.184], [2.028, 1.56, 12.941], [3.217, 5.222, 8.377], [0.969, 8.95, 8.251], [6.674, 5.241, 5.376], [6.462, 7.634, 24.197], [2.128, 2.718, 15.834], [10.418, 5.896, 24.571], [3.56, 5.822, 20.851], [2.645, 7.684, 20.513], [1.309, 3.057, 20.486], [2.36, 9.392, 24.618], [5.165, 9.383, 24.567], [2.678, 4.136, 22.794], [10.459, 4.147, 22.607], [5.222, 10.326, 18.68], [3.877, 4.448, 15.068], [2.361, 5.886, 24.612], [7.934, 0.637, 22.806], [6.46, 0.635, 24.194], [7.606, 9.388, 24.624], [3.124, 3.982, 20.088], [10.465, 0.638, 22.61], [2.659, 9.657, 16.607], [10.41, 2.399, 24.561], [2.684, 0.637, 22.803], [3.573, 2.198, 21.052], [5.215, 7.628, 22.609], [7.937, 7.641, 22.813], [9.173, 5.816, 16.113], [3.136, 8.075, 18.595], [9.17, 2.257, 21.01], [5.208, 4.133, 22.601], [2.354, 2.391, 24.613], [4.545, 3.048, 18.896], [8.524, 0.683, 19.872], [8.81, 9.498, 20.916], [6.577, 2.866, 18.539], [10.467, 7.653, 22.618], [5.878, 7.857, 17.395], [7.931, 4.143, 22.801], [3.799, 5.886, 23.084], [7.602, 2.388, 24.612], [9.049, 5.891, 23.097], [1.211, 4.14, 24.191], [4.439, 9.2, 17.412], [5.214, 0.63, 22.606], [8.63, 3.998, 15.564], [5.164, 5.879, 24.563], [6.153, 5.823, 17.497], [1.195, 6.361, 19.762], [1.322, 9.88, 18.236], [3.729, 3.47, 16.872], [5.159, 2.386, 24.56], [9.052, 5.942, 20.895], [10.072, 5.281, 17.875], [1.216, 7.641, 24.201], [1.211, 0.64, 24.195], [8.677, 2.494, 18.509], [3.8, 9.387, 23.089], [7.606, 5.884, 24.622], [9.044, 2.392, 23.087], [8.406, 9.781, 18.215], [10.416, 9.399, 24.582], [3.795, 2.387, 23.083], [4.136, 5.614, 17.52], [0.07, 0.654, 19.416], [3.879, 9.345, 21.012], [7.657, 8.791, 16.709], [1.124, 9.01, 20.282], [6.456, 4.136, 24.189], [4.676, 0.604, 20.387], [9.053, 9.392, 23.101], [2.685, 7.639, 22.806], [1.378, 1.104, 20.829], [0.633, 5.68, 15.462], [0.398, 0.497, 16.814], [2.238, 4.096, 18.268], [5.864, 9.883, 15.922], [1.748, 6.23, 17.477], [6.031, 4.235, 14.386], [7.357, 1.078, 12.516], [2.678, 0.538, 19.372], [9.146, 1.887, 16.192], [0.422, 8.13, 17.775], [1.761, 0.534, 14.981], [0.246, 4.278, 12.297], [3.458, 3.932, 12.362], [9.624, 7.743, 19.712], [5.862, 3.785, 16.765], [8.673, 9.077, 12.712], [1.681, 3.893, 13.901], [6.933, 1.389, 17.122], [7.097, 4.738, 18.924], [6.6, 1.452, 20.081], [9.813, 4.14, 19.911], [6.926, 5.934, 15.659], [4.412, 1.544, 16.148], [0.006, 2.055, 14.521], [8.221, 7.051, 17.642], [5.764, 2.684, 12.424]]}, "structure_after_r2SCAN": {"cell_angstrom": [10.5, 10.5, 30.0], "elements": "O Si O O O O O O Si Si O O O Si O O O Si O O Si O O O Si Si O Si Si Si Si O O O O O O Si Si O Si O Si O O O O O Si Si O O O Si O O O Si O O Si O Si O O Si Si O O O O O Hf O O O Hf O O O O O O O O O Hf O Hf O O O O O O O Hf O O O O O Hf O Hf O O O Hf O Hf Hf Hf O O O Hf O Hf Hf O O O Hf Hf O Hf O Hf O O Hf O O O Hf O Hf Hf Hf O Hf O O O O Th Th Th O Th O Th O O Th O O Th O O O Th O O O O O", "tags": "110000110001111101010001101100011000100010010101110001001001010101101000212111222211222212122122111221111212222212121111211221222122111112122111111111111111111111111111", "positions_angstrom": [[0.211, 8.808, 14.284], [0.713, 1.248, 9.441], [7.84, 9.416, 5.844], [8.157, 5.403, 7.633], [1.144, 0.239, 6.091], [3.814, 4.537, 5.831], [7.525, 9.535, 10.475], [6.467, 1.094, 10.014], [5.002, 1.686, 6.366], [2.759, 5.348, 6.794], [5.724, 2.92, 5.62], [3.15, 9.678, 12.262], [4.878, 9.442, 10.26], [4.68, 9.188, 11.871], [8.611, 2.554, 11.673], [7.458, 7.03, 11.174], [7.448, 3.324, 9.142], [9.803, 3.512, 11.138], [1.737, 1.59, 8.213], [4.926, 7.603, 12.093], [8.158, 5.497, 6.006], [0.932, 2.723, 5.893], [3.029, 6.828, 6.212], [9.304, 4.704, 10.104], [8.379, 8.331, 11.188], [9.995, 9.21, 8.896], [9.757, 8.434, 10.327], [9.144, 8.583, 14.323], [6.322, 9.556, 6.41], [4.019, 7.942, 6.828], [8.679, 4.283, 8.684], [5.368, 5.876, 10.15], [8.618, 7.195, 15.014], [1.177, 5.092, 6.693], [6.14, 9.698, 8.028], [0.122, 8.522, 5.848], [8.231, 9.572, 15.281], [4.744, 5.787, 8.69], [5.435, 4.437, 6.075], [9.903, 0.354, 8.946], [5.955, 6.448, 11.551], [5.652, 0.36, 5.75], [0.051, 3.935, 6.471], [6.111, 5.349, 12.68], [9.838, 3.474, 7.865], [5.018, 3.34, 10.045], [8.956, 8.503, 7.884], [1.473, 0.259, 10.493], [2.533, 0.594, 11.664], [6.098, 2.489, 9.23], [4.578, 7.365, 8.265], [5.369, 8.294, 5.996], [9.338, 4.465, 5.517], [5.585, 0.546, 15.743], [8.583, 6.984, 5.606], [2.973, 9.179, 6.738], [0.318, 2.569, 10.248], [1.333, 9.26, 6.695], [5.412, 1.902, 7.912], [3.748, 1.434, 11.056], [9.041, 8.372, 6.262], [5.777, 10.037, 12.661], [1.845, 1.586, 6.593], [6.591, 1.289, 14.644], [5.596, 4.886, 7.637], [4.471, 2.826, 11.487], [6.217, 10.024, 9.602], [3.397, 1.702, 6.184], [1.86, 1.433, 12.876], [3.217, 5.222, 8.377], [0.969, 8.95, 8.251], [6.674, 5.241, 5.376], [6.025, 7.082, 24.096], [1.72, 2.437, 15.526], [9.981, 5.343, 24.47], [3.07, 5.283, 20.715], [2.225, 7.19, 20.423], [0.873, 2.506, 20.288], [1.923, 8.84, 24.517], [4.728, 8.831, 24.466], [2.242, 3.584, 22.693], [10.022, 3.595, 22.507], [4.565, 9.97, 18.469], [3.685, 4.119, 14.942], [1.924, 5.334, 24.511], [7.497, 0.085, 22.706], [6.023, 0.082, 24.093], [7.169, 8.836, 24.523], [2.678, 3.423, 19.959], [10.028, 0.086, 22.51], [2.325, 9.292, 16.429], [9.973, 1.847, 24.461], [2.247, 0.084, 22.702], [3.359, 1.81, 20.944], [4.778, 7.076, 22.508], [7.5, 7.089, 22.712], [8.884, 5.306, 15.988], [2.669, 7.664, 18.464], [8.965, 1.55, 20.869], [4.771, 3.581, 22.5], [1.917, 1.838, 24.512], [4.094, 2.559, 18.67], [7.969, 0.092, 19.713], [8.361, 8.997, 20.847], [6.116, 2.362, 18.466], [10.03, 7.1, 22.517], [5.545, 7.398, 17.494], [7.494, 3.59, 22.7], [3.362, 5.333, 22.983], [7.164, 1.836, 24.512], [8.612, 5.339, 22.996], [0.774, 3.588, 24.09], [4.056, 8.694, 17.247], [4.777, 0.078, 22.505], [8.241, 3.558, 15.288], [4.726, 5.327, 24.462], [5.8, 5.366, 17.497], [0.732, 5.892, 19.603], [0.997, 9.42, 18.078], [3.401, 3.059, 16.692], [4.722, 1.834, 24.459], [8.658, 5.417, 20.775], [9.723, 4.592, 17.687], [0.78, 7.089, 24.1], [0.774, 0.088, 24.095], [8.218, 1.976, 18.45], [3.363, 8.835, 22.989], [7.169, 5.332, 24.521], [8.607, 1.84, 22.987], [7.848, 9.192, 18.175], [9.979, 8.847, 24.481], [3.358, 1.835, 22.982], [3.792, 5.205, 17.35], [-0.498, -0.03, 19.141], [3.466, 8.774, 20.898], [7.288, 8.161, 16.619], [0.7, 8.518, 20.246], [6.02, 3.583, 24.088], [4.118, 0.084, 20.276], [8.616, 8.839, 23.001], [2.248, 7.087, 22.705], [0.537, 0.554, 20.685], [0.376, 5.29, 15.375], [0.156, 0.24, 16.702], [1.9, 3.644, 18.08], [5.491, 9.394, 15.793], [1.388, 5.771, 17.4], [5.927, 3.903, 14.339], [7.552, 0.869, 12.567], [2.112, 0.098, 19.428], [8.732, 1.384, 16.133], [0.001, 7.714, 17.667], [1.354, 0.191, 14.808], [0.095, 4.21, 12.333], [3.467, 3.799, 12.236], [9.245, 7.29, 19.657], [5.565, 3.377, 16.681], [8.601, 8.849, 12.733], [1.729, 3.822, 13.729], [6.498, 0.898, 17.045], [6.674, 4.217, 18.928], [6.107, 0.903, 19.959], [9.352, 3.617, 19.774], [6.589, 5.62, 15.663], [4.118, 1.212, 15.787], [-0.857, 1.038, 14.173], [7.953, 6.492, 17.584], [5.765, 2.466, 12.42]]}, "run_times": ["melt and quench of 2 cells with the learned potential PET-MAD, 64 runs (168 atoms): 2,776 to 5,001 s each on 4 vCPUs (AMD EPYC, Intel Xeon).", "r²SCAN relaxation, 127 runs (168 atoms): 162 to 802 s each on 16 vCPUs (AMD EPYC, Intel Xeon).", "HSE06 single point, 4 runs (168 atoms): 509 to 933 s each on 16 vCPUs (AMD EPYC, Intel Xeon)."]}